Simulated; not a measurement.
{"formula": "C3H5BrCuN3S", "space_group": "P2_1/c", "property": "band gap", "method": {"name": "HSE06, without phonons or spin–orbit coupling, but for the values that name the coupling", "program": "dft", "known_error": "In our tests on 80 compounds of Cu or Ag, HSE06 missed the measured gap by 0.35 eV on average, and was usually too narrow."}, "notes": ["HSE06's band edges were sought on its k-mesh, at points where the ground state's bands lie at or near their edges, and where its own levels pointed to a narrower gap. So a place that symmetry doesn't fix is usually taken from those bands, and is only rough.", "Coordinates of k are in the reciprocal axes of the conventional cell.", "The remaining notes are on the crystal's structure and ground state.", "r²SCAN binds monovalent Cu in halides too weakly against divalent Cu and the metal, by 0.3 to 0.5 eV for each Cu atom in our tests against measurement. So it makes the real CuCl, CuBr and CuI unstable, and halides with less Cu too stable."], "structure": {"cell": {"a": 5.384, "b": 13.117, "c": 10.544, "beta": 113.45}, "sites": [["Cu", "4e", 0.2435, 0.0023, 0.4884], ["C", "4e", 0.2493, 0.7343, 0.251], ["C", "4e", 0.3814, 0.1196, 0.2506], ["C", "4e", 0.4204, 0.1316, 0.052], ["N", "4e", 0.1957, 0.0633, 0.1524], ["N", "4e", 0.2187, 0.0694, 0.0287], ["N", "4e", 0.475, 0.6651, 0.3148], ["H", "4e", 0.0554, 0.0153, 0.1624], ["H", "4e", 0.1046, 0.7002, 0.156], ["H", "4e", 0.1538, 0.7477, 0.323], ["H", "4e", 0.3229, 0.6932, 0.7288], ["H", "4e", 0.4951, 0.1549, 0.9757], ["S", "4e", 0.444, 0.1314, 0.4212], ["Br", "4e", 0.1666, 0.0747, 0.6888]], "relaxed_in": "r²SCAN+rVV10", "starting_structure": "a measured one from the Crystallography Open Database"}, "values": {"band_gap_eV": 3.64, "gap_type": "indirect", "valence_top_at": "zone-boundary point k = (0.5, 0, 0)", "conduction_bottom_at": "near k = (0.25, 0, −0.17)", "least_direct_gap_eV": 3.67, "least_direct_gap_at": "near k = (0.27, 0, −0.18)", "band_gap_with_spin_orbit_eV": 3.6}, "ground_state": {"method": "r²SCAN+rVV10", "program": "dft", "energy_above_hull_meV_per_atom": 227, "band_gap_eV": 2.47, "magnetic_order": "none"}, "notes_on_the_results": {"notes": ["The gap with spin–orbit coupling is HSE06's, less the 0.04 eV that the coupling takes from the gap in r²SCAN on this structure."]}, "run_times": {"this_property": ["HSE06 single point with band energies (56 atoms, 20 k-points, bands at 9 k-points): 46 s on 32 vCPUs (AMD EPYC).", "r²SCAN single point, 2 runs (56 atoms): 11 s (20 k-points) and 17 s (60 k-points) on 16 vCPUs (AMD EPYC).", "r²SCAN single point with band energies, 2 runs (56 atoms, 20 k-points): 27 s (bands at 33 k-points) and 30 s (bands at 58 k-points) on 16 vCPUs (AMD EPYC).", "r²SCAN+SOC single point with band energies (56 atoms, 20 k-points, with a search for the band edges over many further k-points): 50 s on 16 vCPUs (AMD EPYC).", "Together these used 61 vCPU-minutes.", "Of these, the runs added for a study of the band edges with spin–orbit coupling (methods run: r²SCAN, r²SCAN+SOC) used 36 vCPU-minutes.", "A calculation may also rest on runs that weren't added for it."]}}